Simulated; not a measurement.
{"series": "The resistance of the (21-33) twin boundary in hcp conductors", "what_changes": "the conductor, and with it any crystal structure and the boundary's lowest form, such as which element lies on its plane", "about": "These values are gathered from the members' own records, and the series may have further members that aren't given here. A pair of members is compared in the methods that have both. The methods disagree on it if two put it in opposite orders, each by more than any stated margin, and it's otherwise too close to tell if one is within that margin. Signs are counted likewise. A percentage is null where the mean size is within the margin. Agreement between methods doesn't show that they're right.", "quantities": [{"quantity": "the specific resistance at 300 K, in fΩ m²", "methods_and_checks": [{"for": ["Co (hcp)"], "about": "The resistance leaves out the perfect crystals' ballistic one. In a magnet each spin's resistance is found alone, and the two are combined in parallel. This method missed its lab check. As a share of what measured polycrystals show for each boundary crossed, which is itself uncertain by up to twofold, the median resistance of clean coincidence boundaries was about 90% in Al, 20% in Cu and 20% in Ni. Against less certain measurements it was about 50% in Au and 80% in Mo. Aluminium's coherent twin resisted 9 times as much as in its one measurement, in each of two programs. Earlier studies by this method missed too, as real boundaries in bulk metals resisted more than the calculated ones."}, {"for": ["Hf (hcp)", "Os (hcp)", "Re (hcp)"], "about": "Landauer transmission from plane-wave DFT, in r²SCAN, PBEsol, LAK (the meta-GGA of Lebeda, Aschebrock and Kümmel) and PBEsol+SOC (with spin–orbit coupling), across one flat, ordered boundary that r²SCAN relaxed from potentials' proposals. The resistance leaves out the perfect crystals' ballistic one. This method missed its lab check. As a share of what measured polycrystals show for each boundary crossed, which is itself uncertain by up to twofold, the median resistance of clean coincidence boundaries was about 90% in Al, 20% in Cu and 20% in Ni. Against less certain measurements it was about 50% in Au and 80% in Mo. Aluminium's coherent twin resisted 9 times as much as in its one measurement, in each of two programs. Earlier studies by this method missed too, as real boundaries in bulk metals resisted more than the calculated ones."}, {"for": ["Ru (hcp)", "Zr (hcp)"], "about": "Landauer transmission from plane-wave DFT, in r²SCAN, PBEsol and LAK (the meta-GGA of Lebeda, Aschebrock and Kümmel), across one flat, ordered boundary that r²SCAN relaxed from potentials' proposals. The resistance leaves out the perfect crystals' ballistic one. This method missed its lab check. As a share of what measured polycrystals show for each boundary crossed, which is itself uncertain by up to twofold, the median resistance of clean coincidence boundaries was about 90% in Al, 20% in Cu and 20% in Ni. Against less certain measurements it was about 50% in Au and 80% in Mo. Aluminium's coherent twin resisted 9 times as much as in its one measurement, in each of two programs. Earlier studies by this method missed too, as real boundaries in bulk metals resisted more than the calculated ones."}, {"for": ["Ti (hcp)"], "about": "Landauer transmission from plane-wave DFT, in r²SCAN, PBEsol and LDA, across one flat, ordered boundary that r²SCAN relaxed from potentials' proposals. The resistance leaves out the perfect crystals' ballistic one. This method missed its lab check. As a share of what measured polycrystals show for each boundary crossed, which is itself uncertain by up to twofold, the median resistance of clean coincidence boundaries was about 90% in Al, 20% in Cu and 20% in Ni. Against less certain measurements it was about 50% in Au and 80% in Mo. Aluminium's coherent twin resisted 9 times as much as in its one measurement, in each of two programs. Earlier studies by this method missed too, as real boundaries in bulk metals resisted more than the calculated ones."}], "members": [{"member": "Co (hcp)"}, {"member": "Hf (hcp)", "r²SCAN": 2.24, "PBEsol": 2.18, "LAK": 2.29, "PBEsol+SOC": 2.21}, {"member": "Os (hcp)", "r²SCAN": 0.907, "PBEsol": 0.893, "LAK": 0.966, "PBEsol+SOC": 0.931}, {"member": "Re (hcp)", "r²SCAN": 1.02, "PBEsol": 0.97, "LAK": 1.15, "PBEsol+SOC": 1.26}, {"member": "Ru (hcp)", "r²SCAN": 0.626, "PBEsol": 0.629, "LAK": 0.628}, {"member": "Ti (hcp)", "note": "Few or none of the search's random starts led straight to this form, so a lower one may well exist. The bicrystal in which it was searched was distorted even in its grains' middles, so thicker grains may have another form. In PBEsol and LDA: the program warned of lost moment.", "r²SCAN": 2.59, "PBEsol": 2.24, "LDA": 2.21}, {"member": "Zr (hcp)", "note": "The bicrystal in which it was searched was distorted even in its grains' middles, so thicker grains may have another form.", "r²SCAN": 2.58, "PBEsol": 2.49, "LAK": 2.71}]}]}